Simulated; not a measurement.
{"formula": "Ni6GaTe2", "space_group": "I4mm", "property": "optical response and colour of a metal", "method": {"name": "r²SCAN", "program": "dft", "known_error": "In our tests on 21 metals, its reflectance near 633 nm missed the measured one by 4 percentage points in the median, but by 19 to 28 in copper, TiN and AuAl₂, and in an earlier test by 38 in VN."}, "notes": ["The spectrum is that of independent particles, without local fields or spin–orbit coupling. The free electrons' damping isn't calculated, but taken as 0.1 eV. The transitions between bands are smeared by 0.1 eV, and their lifetimes, which would smooth peaks and dips, are left out.", "A reflectance is a flat surface's at normal incidence, and the colour is that of its mirror reflection in daylight. They and ε are means over polarisations. The film is free-standing and has that mean ε, and the sunlight is AM1.5G. The sphere is far smaller than the wavelength, and a value for a range is a mean over photon energy.", "The lowest plasmon is taken as the first energy at which ε₁ rises through zero with an ε₂ under 2, or under 5 if that zero is sharp. The strongest peak of energy loss can lie far higher. Over 8 eV ε₁ often grazes zero, so the plasmon can be many eV wide, and another zero could have counted. Its energy hasn't been tested against measurement."], "structure": {"cell": {"a": 3.729, "c": 18.628}, "sites": [["Ni", "2a", 0, 0, 0], ["Ni", "2a", 0, 0, 0.3094], ["Ni", "4b", 0, 0.5, 0.0874], ["Ni", "4b", 0, 0.5, 0.4122], ["Ga", "2a", 0, 0, 0.4995], ["Te", "2a", 0, 0, 0.1743], ["Te", "2a", 0, 0, 0.8182]], "relaxed_in": "r²SCAN", "starting_structure": "a calculated one, made by putting other elements into a structure from the Materials Project or the Crystallography Open Database and relaxing it with the learned potential PET-OMat"}, "values": {"unscreened_plasma_energy_of_free_electrons_eV": 2.78, "least_unscreened_plasma_energy_over_polarisations_eV": 1.68, "polarisation_of_plasmon_and_onset": "across c", "lowest_plasmon_eV": 17.89, "interband_onset_eV": null, "reflectance_percent": {"450 nm": 49, "550 nm": 62, "633 nm": 64, "650 nm": 65}, "permittivity_at_633_nm": {"ε1": -9.7, "ε2": 19}, "interband_ε2": {"0.5 eV": 97, "0.75 eV": 49, "1 eV": 55, "1.25 eV": 36, "1.5 eV": 30, "2 eV": 18, "3 eV": 7.5, "5 eV": 6.6}, "plasmonic_quality_−ε1/ε2_at_633_nm": 0.52, "colour_CIELAB": {"L*": 83, "a*": -1, "b*": 12, "C*": 12}, "sunlight_absorbed_by_an_opaque_piece_percent": 38, "daylight_through_a_10_nm_film_percent": 30, "width_of_hyperbolic_range_eV": 0.0, "absorption_of_a_small_sphere_in_water_um2_per_um3": {"400 to 700 nm": 24, "700 to 1350 nm": 4.2}, "mean_interband_ε2_from_800_to_2500_nm": 49}, "ground_state": {"method": "r²SCAN", "program": "dft", "energy_above_hull_meV_per_atom": 52, "magnetic_order": "none"}, "notes_on_the_results": {"notes": ["The free electrons' plasma energy is 2.78 eV (3.2 across c and 1.7 along c). The plasmon is given for light polarised across c, where the crystal conducts best. That polarisation's ε₁ first rises through zero at 0.83 eV, but with an ε₂ of 54 that is too damped to count as a plasmon. The lowest zero that is sharp, or has little loss, is the plasmon at 17.89 eV.", "For light polarised across c, the ε₂ of the transitions between bands is already over 1 at 0.3 eV, the lowest energy that is looked at, so no onset is given. A clear window, in which it stays under 1 just above the plasmon, is looked for only where the plasmon lies under 5 eV.", "The absorption of a small sphere of it in water has no strong, clear peak between 0.5 and 5 eV, but rises to 49 μm² per μm³ by 5 eV. The sphere's plasmon needs ε₁ near −3.5 and a small ε₂.", "From 5.63 eV to 6.26 eV, ε₁ is negative for one polarisation and positive for another, and that is the widest of several such stretches. But to count as hyperbolic it has to be larger in size than ε₂ in both, and no such range is 0.05 eV wide. Within that stretch it comes nearest at 6.04 eV, where ε is 0.84 + 7.3i across c and −0.57 + 6.7i along c."]}, "run_times": {"this_property": ["r²SCAN single point with independent-particle optics (9 atoms, 512 k-points, 150 bands, k·p interpolation between the k-points): 1.7 min on 4 vCPUs (AMD EPYC)."]}}